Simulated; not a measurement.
{"formula": "Rb2MgNp2S6", "space_group": "C2/m", "property": "altermagnetism and spin splitting", "method": {"name": "r²SCAN+rVV10", "program": "dft", "known_error": "Its classing of a given order agreed with a second analysis for all 137 antiferromagnets in our tests, so it is as sure as the calculated order and structure."}, "notes": ["These values belong to the calculated collinear order, which may well not be the real one, and another order would have others.", "The values leave out spin–orbit coupling.", "The remaining notes are on the crystal's structure and ground state.", "A partly filled 5f shell has several states in r²SCAN, and a calculation can end in one that is up to 0.1 eV per atom above the lowest, with another gap and another ranking of the magnetic orders.", "The moments on neptunium are the spins alone, without the orbital moment, which opposes the spin and is usually as large or larger. The real moments on neptunium, and their order, may be quite different, or they may vanish.", "r²SCAN puts the filled 5f levels of neptunium too high and the empty ones too low, so the real gap may be much wider than r²SCAN's.", "r²SCAN+rVV10 can choose the wrong magnetic order, or give one to a crystal that really has none."], "structure": {"cell": {"a": 6.841, "b": 11.846, "c": 8.06, "beta": 106.07}, "sites": [["Rb", "4g", 0, 0.1641, 0], ["Mg", "2c", 0, 0, 0.5], ["Np", "4h", 0, 0.3338, 0.5], ["S", "4i", 0.2669, 0, 0.316], ["S", "8j", 0.2269, 0.1668, 0.6865]], "relaxed_in": "r²SCAN+rVV10", "starting_structure": "a calculated one from the Alexandria database"}, "values": {"is_altermagnet": false, "largest_spin_moment_within_a_sphere_μB": 2.93}, "ground_state": {"method": "r²SCAN+rVV10", "program": "dft", "energy_above_hull_meV_per_atom": 16, "magnetic_order": "antiferromagnetic"}, "notes_on_the_results": {"notes": ["In the calculated order, spins are parallel out to 3.94 Å, and opposed in half of the Np–Np pairs at 3.96 Å. The real crystal's pattern can be another.", "It isn't an altermagnet, since a translation takes one spin's atoms to the other's, which makes the two spins' bands the same at every k-point. None of the orders that were searched is one."]}}